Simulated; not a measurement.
{"formula": "SrLa3Zn4", "space_group": "P4/mmm", "property": "optical response and colour of a metal", "method": {"name": "r²SCAN", "program": "dft", "known_error": "In our tests on 21 metals, its reflectance near 633 nm missed the measured one by 4 percentage points in the median, but by 19 to 28 in copper, TiN and AuAl₂, and in an earlier test by 38 in VN."}, "notes": ["The spectrum is that of independent particles, without local fields or spin–orbit coupling. The free electrons' damping isn't calculated, but taken as 0.1 eV. The transitions between bands are smeared by 0.1 eV, and their lifetimes, which would smooth peaks and dips, are left out.", "A reflectance is a flat surface's at normal incidence, and the colour is that of its mirror reflection in daylight. They and ε are means over polarisations. The film is free-standing and has that mean ε, and the sunlight is AM1.5G. The sphere is far smaller than the wavelength, and a value for a range is a mean over photon energy. The dip is the lowest clear local minimum from 390 to 750 nm, and its place is only rough.", "These are the figures of the magnetic order that is given, and can change much with that order. The plasma energy and colour can be far off if the moments are false. r²SCAN misplaces the f levels of La, so the transitions from or to them are unreliable.", "The lowest plasmon is taken as the first energy at which ε₁ rises through zero with an ε₂ under 2, or under 5 if that zero is sharp. The strongest peak of energy loss can lie far higher. Over 8 eV ε₁ often grazes zero, so the plasmon can be many eV wide, and another zero could have counted. Its energy hasn't been tested against measurement."], "caution": "The crystal's structure or ground state is in some doubt; see the notes after the results.", "structure": {"cell": {"a": 5.359, "c": 7.541}, "sites": [["Sr", "1a", 0, 0, 0], ["La", "1b", 0, 0, 0.5], ["La", "1c", 0.5, 0.5, 0], ["La", "1d", 0.5, 0.5, 0.5], ["Zn", "4i", 0, 0.5, 0.2581]], "relaxed_in": "r²SCAN", "starting_structure": "a calculated one from the Alexandria database"}, "values": {"unscreened_plasma_energy_of_free_electrons_eV": 3.63, "least_unscreened_plasma_energy_over_polarisations_eV": 3.54, "polarisation_of_plasmon_and_onset": "none, as they are those of the mean ε", "lowest_plasmon_eV": 11.54, "interband_onset_eV": null, "reflectance_percent": {"450 nm": 63, "550 nm": 64, "633 nm": 58, "650 nm": 58}, "permittivity_at_633_nm": {"ε1": -4.8, "ε2": 19}, "dip_in_reflectance": {"wavelength_nm": 620, "reflectance_percent": 58}, "interband_ε2": {"0.5 eV": 66, "0.75 eV": 38, "1 eV": 30, "1.25 eV": 27, "1.5 eV": 23, "2 eV": 19, "3 eV": 6.4, "5 eV": 4.8}, "plasmonic_quality_−ε1/ε2_at_633_nm": 0.25, "colour_CIELAB": {"L*": 83, "a*": -6, "b*": 0, "C*": 6}, "sunlight_absorbed_by_an_opaque_piece_percent": 37, "daylight_through_a_10_nm_film_percent": 23, "width_of_hyperbolic_range_eV": 0.0, "absorption_of_a_small_sphere_in_water_um2_per_um3": {"400 to 700 nm": 23, "700 to 1350 nm": 5.7}, "mean_interband_ε2_from_800_to_2500_nm": 34}, "ground_state": {"method": "r²SCAN", "program": "dft", "energy_above_hull_meV_per_atom": 30, "magnetic_order": "ferromagnetic", "kind_of_order_is_decided_in_this_method": false}, "notes_on_the_results": {"notes": ["The free electrons' plasma energy is 3.63 eV (3.7 across c and 3.5 along c). The mean ε₁ first rises through zero at 3.95 eV, but with an ε₂ of 5.6 that is too damped to count as a plasmon. The lowest zero that is sharp, or has little loss, is the plasmon at 11.54 eV.", "Up to 8 eV, the mean ε₂ of the transitions between bands has a local peak of 10 at 4.5 eV. It is already over 1 at 0.3 eV, the lowest energy that is looked at, so no onset is given. A clear window, in which it stays under 1 just above the plasmon, is looked for only where the plasmon lies under 5 eV.", "Between 0.5 and 5 eV, a small sphere of it in water absorbs with its most prominent peak at 3.60 eV, where its cross-section for each volume is 65 μm² per μm³ and ε is −2.0 + 5.4i for the polarisation that absorbs most. By 5 eV that cross-section has risen further, to 111. The sphere's plasmon needs ε₁ near −3.5 and a small ε₂.", "From 3.91 eV to 4.00 eV, ε₁ is negative for one polarisation and positive for another. But to count as hyperbolic it has to be larger in size than ε₂ in both, and no such range is 0.05 eV wide. Within that stretch it comes nearest at 3.94 eV, where ε is −0.20 + 5.7i across c and 0.24 + 5.3i along c.", "The remaining notes are on the crystal's structure and ground state.", "The magnetic order is undecided, since a rougher run with opposed spins, which are slight within the atomic spheres, ended near or below parallel spins and wasn't followed up. DFT often gives a metal weak moments that the real one lacks, so this one's may not be real."]}, "run_times": {"this_property": ["r²SCAN single point with independent-particle optics (8 atoms, 392 k-points, 196-point k-mesh for the optics, 148 bands, k·p interpolation between the k-points, spin-polarised): 2.6 min on 4 vCPUs (AMD EPYC)."]}}